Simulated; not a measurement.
{"material": "amorphous Dy₂Si₂O₇ on 3C-SiC", "family": "amorphous insulators on silicon, germanium and other cubic channels", "design": {"channel": "3C-SiC", "host": "Dy", "guest": "Si", "share": 0.5, "nitrogen": 0}, "what": "one periodic stack of amorphous Dy₂Si₂O₇ and 3C-SiC(001), with two interfaces", "formula": "Dy16C60O76Si86", "method": "A stack is periodic, with two abrupt interfaces on 3C-SiC(001), and has no native oxide, interlayer, hydrogen or fixed charge. Both of the channel's faces end in Si. The insulator has just enough extra anions to take the electrons of the faces' cut bonds. The insulator was melted and quenched between the faces by the learned potential PET-MAD, with every mass set to 25 u, under restraints that keep the channel whole, its back bonds free of anions, the anions apart and the film unpolarised. Then r²SCAN relaxed it for up to about eight steps at one k-point, with the channel's inner planes held, and lined up the two sides by the potentials at their atoms. The insulator's edges are medians over 6 cells of the glass alone, which PET-MAD quenched and r²SCAN relaxed. They are from PBE0 with 1/ε∞ of exact exchange, in one snapshot of PET-MAD's zero-point and 300 K vibrations. The channel's edges are HSE06's at r²SCAN's lattice, with the valence edge raised as spin–orbit coupling raises r²SCAN's. The code is our DFT code, but for the channel's lattice and spin–orbit shift and the glass's ε∞, which are VASP's.", "check_against_measurements": {"summary": "This method failed its check, against internal photoemission from one group on 12 channels and photoemission from seven groups on silicon. Between channels, a change in the insulator's conduction edge over the channel's valence edge was 0.68 eV off (root mean square), where 0.5 was allowed and predicting no change gives 0.70. A change of insulator was 0.69 eV off for electrons, against 0.64, and 0.87 for holes, against 0.92. Without silica, both were about twice as far off as predicting no change. Against internal photoemission, the conduction edges of insulators other than silica lay 0.5 eV too low on silicon, on average, and 0.5 eV too high on germanium. Barriers for holes were 0.7 eV too high on average, and Al₂O₃'s and HfO₂'s on silicon 0.9 to 2.3 eV too high. Nine of the alloy channels weren't compared, SiGe among them. The channel's gap, which the barrier for electrons subtracts, is unchecked, as are the density, the permittivity and the bonds.", "properties": {}}, "known_limit": "Where our DFT code holds a lanthanide's 4f shell in the core, it uses pslibrary's PAW files with an added f projector. That projector was set by agreement with VASP, so a repeat in VASP isn't wholly independent.", "caveats": ["The potential feels no long-range field, and it sets where the ions near the interface end up, and so the interface's dipole. Melting eight pairs again in r²SCAN moved their mean barriers by up to 0.7 eV, and the standard errors leave that out.", "A stack has a gap if r²SCAN gives it over 0.3 eV at its one k-point. The others are averaged in, and the mean is unsound if they are the majority.", "The learned potential treated Dy as Y. DFT has Dy with its 4f shell in the core, so the edges leave out any 4f levels.", "By our own rule, a cell is partly crystallised if its cations' strongest Bragg peak is over half a perfect crystal's. Glassy ones have 0.15 to 0.4 of it, and some lie between.", "The hybrid's gaps of these glasses can miss those of real films by about 2 eV either way. Silica's is 9.9 eV against a measured 8.9 (Afanas'ev and Stesmans, 2000)."], "against_photoemission": "This very pair wasn't compared. In the check's SiO₂ on 3C-SiC, the insulator's conduction edge over the channel's valence edge is within 0.1 eV of one group's measured value, and the barrier for holes is 1.09 eV above what follows from that group's gap of the insulator. This design may miss by another amount.", "this_stack": {"electron_barrier_ev": 3.139, "hole_barrier_ev": 1.899, "r2scan_gap_at_one_k_point_ev": 2.657}, "mean_of_all_stacks": {"electron_barrier_ev": 3.267, "hole_barrier_ev": 1.771, "percent_with_a_gap": 100.0}, "partly_crystallised": false, "strongest_bragg_peak_of_the_cations": 0.271, "mean_atom_of_the_channel_faces": {"bonds_to_insulator_anions": 2.0, "bonds_to_insulator_cations": 0.0, "bonds_along_the_face": 0.0, "share_with_under_four_bonds": 0.0}, "largest_force_left_ev_angstrom": 0.079, "quench_ps": 13.8, "structure_from_learned_potential": {"lattice_angstrom": [[8.708, 4.354, 0.0], [-4.354, 8.708, 0.0], [0.0, 0.0, 31.551]], "sites_fractional": [["Si", 0.0116, 0.0043, 0.409], ["Si", 0.2984, 0.1026, 0.4122], ["Si", 0.1633, 0.3857, 0.4159], ["Si", 0.5255, 0.5184, 0.4203], ["Si", 0.3696, 0.7988, 0.4229], ["Si", 0.7263, 0.9146, 0.4158], ["Si", 0.5951, 0.2025, 0.4105], ["Si", 0.8793, 0.2944, 0.4092], ["Si", 0.8097, 0.6047, 0.4082], ["Si", 0.0868, 0.6933, 0.4102], ["C", 0.2446, 0.2521, 0.3801], ["C", 0.3493, 0.9473, 0.3823], ["C", 0.4526, 0.6586, 0.385], ["C", 0.5458, 0.3591, 0.3815], ["C", 0.6524, 0.0514, 0.3789], ["C", 0.7553, 0.7595, 0.3793], ["C", 0.8464, 0.4497, 0.3763], ["C", 0.9479, 0.1497, 0.3766], ["C", 0.0508, 0.8488, 0.3775], ["C", 0.1432, 0.541, 0.3798], ["Si", 0.0989, 0.2005, 0.3437], ["Si", 0.2028, 0.8988, 0.3446], ["Si", 0.3017, 0.5987, 0.3475], ["Si", 0.3973, 0.3046, 0.346], ["Si", 0.5005, 0.9968, 0.346], ["Si", 0.5988, 0.7055, 0.3468], ["Si", 0.6947, 0.4012, 0.344], ["Si", 0.7984, 0.0992, 0.3433], ["Si", 0.9008, 0.8022, 0.3434], ["Si", 0.9982, 0.4972, 0.3433], ["C", 0.15, 0.05, 0.3105], ["C", 0.45, 0.15, 0.3105], ["C", 0.35, 0.45, 0.3105], ["C", 0.65, 0.55, 0.3105], ["C", 0.55, 0.85, 0.3105], ["C", 0.85, 0.95, 0.3105], ["C", 0.75, 0.25, 0.3105], ["C", 0.05, 0.35, 0.3105], ["C", 0.95, 0.65, 0.3105], ["C", 0.25, 0.75, 0.3105], ["Si", 0.0, 0.0, 0.276], ["Si", 0.3, 0.1, 0.276], ["Si", 0.2, 0.4, 0.276], ["Si", 0.5, 0.5, 0.276], ["Si", 0.4, 0.8, 0.276], ["Si", 0.7, 0.9, 0.276], ["Si", 0.6, 0.2, 0.276], ["Si", 0.9, 0.3, 0.276], ["Si", 0.8, 0.6, 0.276], ["Si", 0.1, 0.7, 0.276], ["C", 0.25, 0.25, 0.2415], ["C", 0.35, 0.95, 0.2415], ["C", 0.45, 0.65, 0.2415], ["C", 0.55, 0.35, 0.2415], ["C", 0.65, 0.05, 0.2415], ["C", 0.75, 0.75, 0.2415], ["C", 0.85, 0.45, 0.2415], ["C", 0.95, 0.15, 0.2415], ["C", 0.05, 0.85, 0.2415], ["C", 0.15, 0.55, 0.2415], ["Si", 0.1, 0.2, 0.207], ["Si", 0.2, 0.9, 0.207], ["Si", 0.3, 0.6, 0.207], ["Si", 0.4, 0.3, 0.207], ["Si", 0.5, 1.0, 0.207], ["Si", 0.6, 0.7, 0.207], ["Si", 0.7, 0.4, 0.207], ["Si", 0.8, 0.1, 0.207], ["Si", 0.9, 0.8, 0.207], ["Si", 1.0, 0.5, 0.207], ["C", 0.15, 0.05, 0.1725], ["C", 0.45, 0.15, 0.1725], ["C", 0.35, 0.45, 0.1725], ["C", 0.65, 0.55, 0.1725], ["C", 0.55, 0.85, 0.1725], ["C", 0.85, 0.95, 0.1725], ["C", 0.75, 0.25, 0.1725], ["C", 0.05, 0.35, 0.1725], ["C", 0.95, 0.65, 0.1725], ["C", 0.25, 0.75, 0.1725], ["Si", 0.0, 0.0, 0.138], ["Si", 0.3, 0.1, 0.138], ["Si", 0.2, 0.4, 0.138], ["Si", 0.5, 0.5, 0.138], ["Si", 0.4, 0.8, 0.138], ["Si", 0.7, 0.9, 0.138], ["Si", 0.6, 0.2, 0.138], ["Si", 0.9, 0.3, 0.138], ["Si", 0.8, 0.6, 0.138], ["Si", 0.1, 0.7, 0.138], ["C", 0.25, 0.25, 0.1035], ["C", 0.35, 0.95, 0.1035], ["C", 0.45, 0.65, 0.1035], ["C", 0.55, 0.35, 0.1035], ["C", 0.65, 0.05, 0.1035], ["C", 0.75, 0.75, 0.1035], ["C", 0.85, 0.45, 0.1035], ["C", 0.95, 0.15, 0.1035], ["C", 0.05, 0.85, 0.1035], ["C", 0.15, 0.55, 0.1035], ["Si", 0.1003, 0.2008, 0.0701], ["Si", 0.1981, 0.9016, 0.0699], ["Si", 0.2951, 0.6004, 0.0669], ["Si", 0.4026, 0.3012, 0.0666], ["Si", 0.5026, 0.9991, 0.0698], ["Si", 0.5984, 0.6961, 0.0693], ["Si", 0.6959, 0.3969, 0.0675], ["Si", 0.7996, 0.0983, 0.07], ["Si", 0.9021, 0.7984, 0.0693], ["Si", 0.0034, 0.5007, 0.0678], ["C", 0.1503, 0.0524, 0.0362], ["C", 0.4589, 0.1468, 0.0328], ["C", 0.343, 0.4515, 0.0286], ["C", 0.642, 0.5465, 0.0318], ["C", 0.5504, 0.8473, 0.0366], ["C", 0.8504, 0.9486, 0.0363], ["C", 0.7492, 0.2434, 0.034], ["C", 0.0511, 0.3464, 0.0345], ["C", 0.9543, 0.6516, 0.032], ["C", 0.2439, 0.7562, 0.0337], ["Si", 0.9946, 0.0154, 0.0031], ["Si", 0.3047, 0.0899, 0.0028], ["Si", 0.1963, 0.3666, 0.9956], ["Si", 0.4836, 0.5271, 0.9937], ["Si", 0.3972, 0.8119, 0.0029], ["Si", 0.7055, 0.8806, 0.0034], ["Si", 0.6186, 0.1647, 0.997], ["Si", 0.8984, 0.3009, 0.0017], ["Si", 0.7997, 0.5948, 0.0012], ["Si", 0.0929, 0.7343, 0.996], ["O", 0.6264, 0.2434, 0.9524], ["O", 0.1826, 0.5144, 0.8788], ["O", 0.9545, 0.6621, 0.7781], ["Dy", 0.507, 0.5486, 0.5309], ["Si", 0.2828, 0.8494, 0.5179], ["Si", 0.7261, 0.8509, 0.5587], ["O", 0.5207, 0.5119, 0.5981], ["O", 0.1503, 0.3484, 0.61], ["Dy", 0.2154, 0.3866, 0.8273], ["Dy", 0.6472, 0.7812, 0.8122], ["Si", 0.1825, 0.3816, 0.509], ["O", 0.4353, 0.5055, 0.7145], ["O", 0.1388, 0.6652, 0.9517], ["O", 0.5437, 0.7938, 0.6785], ["O", 0.3085, 0.4157, 0.542], ["O", 0.3508, 0.9509, 0.9763], ["O", 0.7026, 0.4286, 0.8954], ["O", 0.6185, 0.9709, 0.5597], ["O", 0.2479, 0.6048, 0.6479], ["Si", 0.7086, 0.2901, 0.5434], ["Si", 0.3511, 0.1514, 0.7599], ["O", 0.1756, 0.8158, 0.8033], ["O", 0.6838, 0.5599, 0.4376], ["Dy", 0.0368, 0.1921, 0.7303], ["Dy", 0.2566, 0.3973, 0.6715], ["Dy", 0.5277, 0.034, 0.5031], ["O", 0.6274, 0.8978, 0.4545], ["O", 0.4429, 0.68, 0.9753], ["O", 0.7023, 0.3051, 0.5967], ["O", 0.935, 0.5628, 0.9055], ["O", 0.8569, 0.4726, 0.829], ["O", 0.8273, 0.157, 0.7583], ["Si", 0.9156, 0.4945, 0.7809], ["Si", 0.4365, 0.5764, 0.7605], ["Dy", 0.7168, 0.931, 0.6735], ["O", 0.4491, 0.1503, 0.4371], ["O", 0.1503, 0.0554, 0.4365], ["O", 0.4864, 0.4534, 0.9474], ["Si", 0.9108, 0.7383, 0.6248], ["Dy", 0.3107, 0.7882, 0.6813], ["O", 0.8628, 0.8613, 0.5295], ["O", 0.0685, 0.0766, 0.5922], ["O", 0.452, 0.5203, 0.4642], ["O", 0.8783, 0.9638, 0.4379], ["O", 0.728, 0.6812, 0.8639], ["O", 0.669, 0.7036, 0.5432], ["O", 0.5169, 0.176, 0.7621], ["O", 0.1223, 0.8552, 0.5093], ["O", 0.3849, 0.8599, 0.4725], ["Si", 0.0935, 0.5411, 0.92], ["O", 0.0387, 0.8816, 0.9756], ["O", 0.0226, 0.3362, 0.6838], ["O", 0.8448, 0.446, 0.9785], ["O", 0.1188, 0.7941, 0.7215], ["O", 0.3282, 0.7122, 0.5437], ["O", 0.0559, 0.823, 0.6259], ["Dy", 0.2912, 0.1997, 0.5785], ["O", 0.9415, 0.6177, 0.5909], ["O", 0.8051, 0.4572, 0.7441], ["O", 0.6554, 0.4234, 0.6665], ["O", 0.2609, 0.9811, 0.645], ["Si", 0.8051, 0.54, 0.874], ["O", 0.7909, 0.8479, 0.608], ["O", 0.3174, 0.9878, 0.7513], ["Dy", 0.6669, 0.6154, 0.7006], ["O", 0.2397, 0.3923, 0.4603], ["O", 0.6589, 0.0135, 0.9761], ["O", 0.4924, 0.2709, 0.88], ["Si", 0.5741, 0.3513, 0.917], ["O", 0.0003, 0.0554, 0.6702], ["O", 0.7221, 0.0032, 0.82], ["O", 0.262, 0.2241, 0.9754], ["O", 0.7393, 0.1492, 0.671], ["O", 0.9459, 0.6488, 0.4381], ["Dy", 0.0023, 0.0425, 0.5228], ["O", 0.5966, 0.6158, 0.7698], ["O", 0.2634, 0.2373, 0.7266], ["O", 0.3325, 0.9986, 0.538], ["O", 0.1481, 0.2233, 0.5199], ["O", 0.9469, 0.1565, 0.9768], ["O", 0.0674, 0.4966, 0.5201], ["O", 0.8353, 0.1866, 0.5364], ["Dy", 0.1812, 0.572, 0.5831], ["O", 0.307, 0.1793, 0.8094], ["O", 0.7227, 0.8945, 0.7459], ["O", 0.1175, 0.4138, 0.9528], ["Dy", 0.6755, 0.2792, 0.7206], ["O", 0.2226, 0.7276, 0.436], ["Si", 0.1001, 0.9831, 0.6349], ["Si", 0.8081, 0.0025, 0.7754], ["Dy", 0.8756, 0.6183, 0.5206], ["O", 0.0499, 0.3925, 0.7786], ["O", 0.0116, 0.3403, 0.4364], ["Dy", 0.9294, 0.2465, 0.6285], ["O", 0.965, 0.9407, 0.7768], ["O", 0.3718, 0.7336, 0.7544], ["O", 0.3669, 0.497, 0.7982], ["O", 0.7396, 0.246, 0.4359], ["O", 0.444, 0.8956, 0.8199], ["O", 0.4359, 0.2857, 0.633], ["O", 0.7521, 0.7401, 0.9767], ["Dy", 0.5235, 0.12, 0.8329], ["Si", 0.5727, 0.3809, 0.6231], ["O", 0.7328, 0.4439, 0.5242], ["Si", 0.3243, 0.8596, 0.7855], ["Si", 0.0519, 0.7959, 0.7671], ["O", 0.5547, 0.2438, 0.5284], ["O", 0.8453, 0.7155, 0.6712]]}, "structure_after_r2scan": {"lattice_angstrom": [[8.708, 4.354, 0.0], [-4.354, 8.708, 0.0], [0.0, 0.0, 31.551]], "sites_fractional": [["Si", 0.0133, 0.0041, 0.4096], ["Si", 0.3009, 0.1016, 0.413], ["Si", 0.168, 0.3828, 0.4156], ["Si", 0.5263, 0.5172, 0.4213], ["Si", 0.372, 0.7971, 0.4229], ["Si", 0.7291, 0.9129, 0.4161], ["Si", 0.5976, 0.202, 0.4109], ["Si", 0.8833, 0.295, 0.4099], ["Si", 0.811, 0.604, 0.4093], ["Si", 0.0895, 0.6932, 0.4103], ["C", 0.246, 0.2494, 0.3799], ["C", 0.3508, 0.9466, 0.3826], ["C", 0.4533, 0.657, 0.3856], ["C", 0.5468, 0.3584, 0.382], ["C", 0.6537, 0.0503, 0.3795], ["C", 0.7568, 0.7579, 0.3797], ["C", 0.8481, 0.4498, 0.3769], ["C", 0.9499, 0.1499, 0.3771], ["C", 0.0521, 0.8485, 0.3777], ["C", 0.1453, 0.5403, 0.3803], ["Si", 0.0998, 0.2003, 0.3438], ["Si", 0.2036, 0.8988, 0.3449], ["Si", 0.3025, 0.5985, 0.3477], ["Si", 0.3984, 0.3038, 0.3462], ["Si", 0.5014, 0.9968, 0.3463], ["Si", 0.5999, 0.7047, 0.3471], ["Si", 0.6958, 0.4015, 0.3446], ["Si", 0.7996, 0.0993, 0.3438], ["Si", 0.9015, 0.8023, 0.3437], ["Si", 0.9992, 0.497, 0.3437], ["C", 0.15, 0.05, 0.3105], ["C", 0.45, 0.15, 0.3105], ["C", 0.35, 0.45, 0.3105], ["C", 0.65, 0.55, 0.3105], ["C", 0.55, 0.85, 0.3105], ["C", 0.85, 0.95, 0.3105], ["C", 0.75, 0.25, 0.3105], ["C", 0.05, 0.35, 0.3105], ["C", 0.95, 0.65, 0.3105], ["C", 0.25, 0.75, 0.3105], ["Si", 0.0, 0.0, 0.276], ["Si", 0.3, 0.1, 0.276], ["Si", 0.2, 0.4, 0.276], ["Si", 0.5, 0.5, 0.276], ["Si", 0.4, 0.8, 0.276], ["Si", 0.7, 0.9, 0.276], ["Si", 0.6, 0.2, 0.276], ["Si", 0.9, 0.3, 0.276], ["Si", 0.8, 0.6, 0.276], ["Si", 0.1, 0.7, 0.276], ["C", 0.25, 0.25, 0.2415], ["C", 0.35, 0.95, 0.2415], ["C", 0.45, 0.65, 0.2415], ["C", 0.55, 0.35, 0.2415], ["C", 0.65, 0.05, 0.2415], ["C", 0.75, 0.75, 0.2415], ["C", 0.85, 0.45, 0.2415], ["C", 0.95, 0.15, 0.2415], ["C", 0.05, 0.85, 0.2415], ["C", 0.15, 0.55, 0.2415], ["Si", 0.1, 0.2, 0.207], ["Si", 0.2, 0.9, 0.207], ["Si", 0.3, 0.6, 0.207], ["Si", 0.4, 0.3, 0.207], ["Si", 0.5, 1.0, 0.207], ["Si", 0.6, 0.7, 0.207], ["Si", 0.7, 0.4, 0.207], ["Si", 0.8, 0.1, 0.207], ["Si", 0.9, 0.8, 0.207], ["Si", 1.0, 0.5, 0.207], ["C", 0.15, 0.05, 0.1725], ["C", 0.45, 0.15, 0.1725], ["C", 0.35, 0.45, 0.1725], ["C", 0.65, 0.55, 0.1725], ["C", 0.55, 0.85, 0.1725], ["C", 0.85, 0.95, 0.1725], ["C", 0.75, 0.25, 0.1725], ["C", 0.05, 0.35, 0.1725], ["C", 0.95, 0.65, 0.1725], ["C", 0.25, 0.75, 0.1725], ["Si", 0.0, 0.0, 0.138], ["Si", 0.3, 0.1, 0.138], ["Si", 0.2, 0.4, 0.138], ["Si", 0.5, 0.5, 0.138], ["Si", 0.4, 0.8, 0.138], ["Si", 0.7, 0.9, 0.138], ["Si", 0.6, 0.2, 0.138], ["Si", 0.9, 0.3, 0.138], ["Si", 0.8, 0.6, 0.138], ["Si", 0.1, 0.7, 0.138], ["C", 0.25, 0.25, 0.1035], ["C", 0.35, 0.95, 0.1035], ["C", 0.45, 0.65, 0.1035], ["C", 0.55, 0.35, 0.1035], ["C", 0.65, 0.05, 0.1035], ["C", 0.75, 0.75, 0.1035], ["C", 0.85, 0.45, 0.1035], ["C", 0.95, 0.15, 0.1035], ["C", 0.05, 0.85, 0.1035], ["C", 0.15, 0.55, 0.1035], ["Si", 0.1004, 0.201, 0.0701], ["Si", 0.1978, 0.9016, 0.0699], ["Si", 0.2958, 0.6005, 0.0669], ["Si", 0.4027, 0.3011, 0.0665], ["Si", 0.5029, 0.9996, 0.0697], ["Si", 0.5984, 0.6967, 0.0693], ["Si", 0.6961, 0.3974, 0.0675], ["Si", 0.7992, 0.0987, 0.0698], ["Si", 0.9022, 0.7988, 0.0693], ["Si", 0.0034, 0.5008, 0.0678], ["C", 0.1503, 0.0525, 0.0365], ["C", 0.459, 0.1469, 0.033], ["C", 0.3448, 0.4514, 0.0286], ["C", 0.6426, 0.5476, 0.0323], ["C", 0.5503, 0.8479, 0.0369], ["C", 0.8502, 0.9489, 0.0366], ["C", 0.7482, 0.2442, 0.0338], ["C", 0.0517, 0.3469, 0.0349], ["C", 0.9546, 0.6519, 0.0324], ["C", 0.2438, 0.7562, 0.0341], ["Si", 0.9949, 0.015, 0.0036], ["Si", 0.3045, 0.0904, 0.0033], ["Si", 0.1974, 0.3676, 0.9962], ["Si", 0.4866, 0.5287, 0.9943], ["Si", 0.3966, 0.8122, 0.0036], ["Si", 0.7053, 0.8818, 0.0039], ["Si", 0.6172, 0.1658, 0.9969], ["Si", 0.899, 0.301, 0.0021], ["Si", 0.8, 0.5957, 0.0017], ["Si", 0.0934, 0.734, 0.9965], ["O", 0.6202, 0.24, 0.9512], ["O", 0.2002, 0.5168, 0.8809], ["O", 0.0113, 0.6317, 0.7841], ["Dy", 0.5462, 0.5324, 0.531], ["Si", 0.3135, 0.8321, 0.5205], ["Si", 0.7543, 0.8409, 0.5579], ["O", 0.5488, 0.5041, 0.5995], ["O", 0.1798, 0.3444, 0.6099], ["Dy", 0.2655, 0.3756, 0.8349], ["Dy", 0.6565, 0.7732, 0.8087], ["Si", 0.2134, 0.3702, 0.5083], ["O", 0.4226, 0.537, 0.7158], ["O", 0.1396, 0.666, 0.9522], ["O", 0.5925, 0.7775, 0.6817], ["O", 0.3423, 0.402, 0.5409], ["O", 0.3504, 0.9511, 0.9772], ["O", 0.7152, 0.4162, 0.8942], ["O", 0.6419, 0.9564, 0.5589], ["O", 0.2755, 0.5978, 0.6456], ["Si", 0.7523, 0.2818, 0.5496], ["Si", 0.3963, 0.1479, 0.7611], ["O", 0.2184, 0.8033, 0.8098], ["O", 0.6855, 0.558, 0.4387], ["Dy", 0.0884, 0.1663, 0.7322], ["Dy", 0.2805, 0.3941, 0.6723], ["Dy", 0.5453, 0.0305, 0.5041], ["O", 0.6367, 0.8944, 0.4563], ["O", 0.4419, 0.6805, 0.9763], ["O", 0.7334, 0.3058, 0.6023], ["O", 0.9438, 0.5562, 0.9045], ["O", 0.8815, 0.4457, 0.8296], ["O", 0.8774, 0.1289, 0.7587], ["Si", 0.9631, 0.4677, 0.7845], ["Si", 0.4667, 0.5748, 0.763], ["Dy", 0.7626, 0.9168, 0.675], ["O", 0.4528, 0.148, 0.438], ["O", 0.1529, 0.0521, 0.4378], ["O", 0.5009, 0.4613, 0.9475], ["Si", 0.9459, 0.728, 0.623], ["Dy", 0.3594, 0.757, 0.6849], ["O", 0.8902, 0.8603, 0.5291], ["O", 0.1195, 0.0672, 0.5969], ["O", 0.4576, 0.5173, 0.4662], ["O", 0.8805, 0.9618, 0.4377], ["O", 0.7419, 0.6623, 0.8581], ["O", 0.7051, 0.6907, 0.5425], ["O", 0.5637, 0.1638, 0.7631], ["O", 0.1494, 0.8225, 0.5197], ["O", 0.3949, 0.8536, 0.4726], ["Si", 0.1017, 0.5413, 0.9199], ["O", 0.0389, 0.8813, 0.9765], ["O", 0.0627, 0.3105, 0.6856], ["O", 0.845, 0.4466, 0.9795], ["O", 0.178, 0.763, 0.7286], ["O", 0.3758, 0.6986, 0.5442], ["O", 0.0893, 0.8131, 0.6229], ["Dy", 0.3212, 0.199, 0.5801], ["O", 0.976, 0.6076, 0.5893], ["O", 0.861, 0.4388, 0.7445], ["O", 0.6632, 0.4128, 0.6734], ["O", 0.2997, 0.9528, 0.6519], ["Si", 0.82, 0.5248, 0.8713], ["O", 0.8212, 0.8354, 0.6075], ["O", 0.3436, 0.9869, 0.7563], ["Dy", 0.7185, 0.6036, 0.7034], ["O", 0.2553, 0.3755, 0.4583], ["O", 0.6591, 0.0142, 0.9766], ["O", 0.4882, 0.2849, 0.8791], ["Si", 0.5788, 0.3549, 0.9164], ["O", 0.0369, 0.0305, 0.6729], ["O", 0.7563, 0.9853, 0.8198], ["O", 0.2625, 0.2245, 0.9761], ["O", 0.7818, 0.1375, 0.6715], ["O", 0.9494, 0.6481, 0.4388], ["Dy", 0.0469, 0.0261, 0.5292], ["O", 0.6334, 0.5818, 0.7682], ["O", 0.3119, 0.2331, 0.727], ["O", 0.3534, 0.9865, 0.5394], ["O", 0.1781, 0.2131, 0.5206], ["O", 0.9474, 0.156, 0.9776], ["O", 0.1022, 0.4876, 0.5196], ["O", 0.8849, 0.1798, 0.5514], ["Dy", 0.2164, 0.5665, 0.5813], ["O", 0.3576, 0.1792, 0.8105], ["O", 0.7663, 0.8688, 0.7472], ["O", 0.1206, 0.4154, 0.9535], ["Dy", 0.7294, 0.2625, 0.7232], ["O", 0.2229, 0.7306, 0.4369], ["Si", 0.1433, 0.9637, 0.6384], ["Si", 0.8521, 0.9765, 0.7773], ["Dy", 0.9142, 0.6132, 0.52], ["O", 0.0936, 0.3607, 0.7855], ["O", 0.0164, 0.3415, 0.437], ["Dy", 0.9648, 0.2248, 0.6287], ["O", 0.006, 0.9099, 0.7796], ["O", 0.4449, 0.7465, 0.7677], ["O", 0.3969, 0.4987, 0.8013], ["O", 0.7427, 0.2458, 0.4363], ["O", 0.474, 0.9149, 0.8276], ["O", 0.4599, 0.2786, 0.6339], ["O", 0.7518, 0.7411, 0.9776], ["Dy", 0.5648, 0.122, 0.836], ["Si", 0.5967, 0.3754, 0.6265], ["O", 0.778, 0.4312, 0.5274], ["Si", 0.3598, 0.8666, 0.7927], ["Si", 0.1006, 0.7689, 0.7727], ["O", 0.6031, 0.2322, 0.5313], ["O", 0.8897, 0.704, 0.6705]]}, "definitions": "The barrier for holes is the channel's valence edge less the insulator's, and that for electrons is the insulator's conduction edge less the channel's. By our own rule, the glass's valence edge passes over one filled level for every 20 anions, which in oxides usually puts it 0.2 to 0.7 eV under the highest, and with nitrogen can put it further. Its conduction edge passes over up to as many empty levels that are spread over fewer than ten atoms.", "run_times": ["r²SCAN and HSE06 on the channel's crystal in our DFT code (8 atoms): 9 s on 16 vCPUs (AMD EPYC).", "melt, quench and vibrations of the glass with PET-MAD, 6 runs (110 atoms): 1,764 to 3,794 s each on 4 vCPUs (AMD EPYC).", "r²SCAN relaxation of the glass in our DFT code, 6 runs (110 atoms): 126 to 556 s each on 16 vCPUs (AMD EPYC, Intel Xeon).", "levels of the glass in our DFT code, once with HSE06 and twice with dielectric-dependent PBE0, 6 runs (110 atoms): 210 to 660 s each on 16 vCPUs (AMD EPYC, Intel Xeon).", "melt and quench of the insulator on the channel with PET-MAD, 10 runs (238 atoms): 694 to 1,422 s each on 16 vCPUs (AMD EPYC, Intel Xeon).", "r²SCAN relaxation of the stack in our DFT code, 10 runs (238 atoms): 95 to 222 s each on 16 vCPUs (AMD EPYC, Intel Xeon)."]}